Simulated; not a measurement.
{"formula": "Ba4CoNbO8", "space_group": "Cmmm", "property": "refractive index and optical absorption", "method": {"name": "r²SCAN+U by independent particles, moved to HSE06's gap, without excitons, local fields, phonons or spin–orbit coupling", "program": "dft", "known_error": "We have no test on magnets, and in our tests on 54 other crystals with direct gaps over 1.2 eV, it missed the refractive index measured below the gap by 3% on average."}, "notes": ["In a magnet one shift for all transitions is crude, and those within an ion's own shell, which colour many such crystals, are missing.", "The onsets share the error of HSE06's gap. In our tests on 44 magnetic insulators of 3d metals, HSE06 missed the measured gap, mostly an edge of absorption, by 0.7 eV on average, and was usually too wide.", "The remaining notes are on the crystal's structure and ground state.", "In our tests on oxides, the gap in r²SCAN with a U missed measured ones by 0.5 eV on average, and was about as often too wide as too narrow.", "r²SCAN+U can choose the wrong magnetic order, or give one to a crystal that really has none."], "caution": "Some of these results are doubtful; see the notes after them.", "structure": {"cell": {"a": 5.811, "b": 13.151, "c": 5.798}, "sites": [["Ba", "4i", 0, 0.3558, 0], ["Ba", "4j", 0, 0.1421, 0.5], ["Co", "2a", 0, 0, 0], ["Nb", "2c", 0.5, 0, 0.5], ["O", "4i", 0, 0.1466, 0], ["O", "4j", 0, 0.346, 0.5], ["O", "8o", 0.2589, 0, 0.2577]], "relaxed_in": "r²SCAN+U (U = 2.3 eV on Co)", "starting_structure": "a calculated one, made by putting other elements into a structure from the Materials Project or the Crystallography Open Database and relaxing it with the learned potential PET-OMat"}, "values": {"refractive_index_at_long_wavelengths": 2.08, "electronic_permittivity": 4.32, "refractive_index_at_589_nm": 2.15, "refractive_index_at_589_nm_by_polarisation": {"along a": 2.1, "along b": 2.25, "along c": 2.1}, "birefringence_at_long_wavelengths": 0.113, "birefringence_at_589_nm": 0.151, "abbe_number": 19, "onset_of_direct_absorption_at_1_per_μm_eV": 3.19, "onset_above_band_gap_eV": 0.17, "onset_of_direct_absorption_at_10_per_μm_eV": 3.61, "direct_absorption_at_589_nm_per_μm": 0, "efficiency_of_an_ideal_solar_cell_0.5_μm_thick_by_direct_absorption_percent": 1.6}, "ground_state": {"method": "r²SCAN+U", "program": "dft", "energy_above_hull_meV_per_atom": 0, "magnetic_order": "antiferromagnetic", "kind_of_order_is_decided_in_this_method": false}, "notes_on_the_results": {"notes": ["Every transition is moved up by 1.30 eV, which makes the least direct gap 3.15 eV, as in HSE06. The band gap in HSE06 is 3.02 eV, and without phonons nothing is absorbed between the two.", "The transition across r²SCAN+U's least direct gap is forbidden or nearly so: its Kane energy 2|p|²/m is under 0.01 eV. The first transition at that point whose mean Kane energy is 1 eV or more lies 2.57 eV higher.", "Some polarisation reaches 1 per μm at 3.17 eV, but from 3.29 to 3.47 eV none does, and only at 3.55 eV do they all. By axis, it is first reached at 3.54 eV along a, 3.17 eV along b and 3.55 eV along c. In between, the strongest absorption falls back to 0.00 per μm, at 3.40 eV.", "Up to 10 eV, the mean ε₂, smoothed, has peaks of 1.9 at 4.0 eV, 1.6 at 4.9 eV and 5.2 at 7.0 eV.", "Sunlight (AM1.5G) offers 1.7 mA/cm² above the band gap of 3.02 eV, of which a film 500 nm thick on a mirror, with no reflection at its front, absorbs 0.6 by direct transitions. With only the radiative loss of a perfect absorber with that gap, a film's efficiency would be 1.6%.", "A weaker band lies below the main absorption, and the onset at 1 per μm may be either's."]}, "run_times": {"this_property": ["HSE06 single point with band energies (28 atoms, 24 k-points, bands at 8 k-points, spin-polarised): 68 s on 16 vCPUs (AMD EPYC).", "r²SCAN+U single point with independent-particle optics, 2 runs (28 atoms, 108 k-points, spin-polarised): 59 s (1 k-point for the optics, 102 empty bands) and 40 min (151 empty bands) on 16 vCPUs (AMD EPYC).", "Together these used 11 vCPU-hours."]}}